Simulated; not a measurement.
{"material": "amorphous Ta₀.₉Y₀.₁O₂.₄ on GaN", "family": "amorphous insulators on GaN and silicon carbide", "design": {"channel": "GaN", "host": "Ta", "guest": "Y", "share": 0.1, "nitrogen": 0}, "what": "one cell of amorphous Ta₀.₉Y₀.₁O₂.₄", "formula": "Ta27Y3O72", "method": "Quenched from the melt with the learned potential PET-MAD, which also gave the vibrations, and relaxed with its cell in r²SCAN (our DFT code). The gap with vibrations is from one snapshot, so its difference from the gap at rest is noisy. A gap is at Γ. It passes over one filled level for every 20 anions, and up to as many empty ones that are spread over fewer than ten atoms. The optical permittivity is from r²SCAN in VASP.", "check_against_measurements": {"summary": "Barriers for holes were compared with 18 photoemission values from three groups, mostly of simple oxides on GaN. A change of insulator within one group's values was 0.63 eV off, against 1.03 eV for predicting no change, but among the metal oxides alone it was hardly better than predicting no change. Barriers for electrons failed the same check (1.6 eV off, no better than no change), and oxynitrides, the interface's own dipole and the other properties are unchecked.", "properties": {"barrier for holes": {"bar": "missed, with an error in a change of 0.63 eV, where 0.5 was allowed and predicting no change gives 1.03", "least_change_taken_as_resolved": "0.65 eV"}}, "failed": {"barrier for electrons": "an error in a change of 1.63 eV, against a bar of 0.50 and 1.60 for predicting no change"}}, "known_limit": "Against 12 measured cases on GaN and SiC, ten of this method's conduction edges were within about 0.8 eV, as often high as low. MgO's was about 3 eV too low, and that of an oxide of Al and Ti 1.5 eV too high. So a change in the barrier for electrons between insulators was no better than predicting none.", "caveats": ["By our own rule, a cell is partly crystallised if its cations' strongest Bragg peak is over half a perfect crystal's. Glassy ones have 0.15 to 0.4 of it, and some lie between.", "The hybrid's gaps of these glasses can miss those of real films by about 2 eV either way. Silica's is 9.9 eV against a measured 8.9 (Afanas'ev and Stesmans, 2000), and MgO's barriers on GaN are 2.3 eV for holes and 0.1 for electrons, against a measured 1.2 and 2.8 (Supardan and colleagues, 2019)."], "quench_ps": 13.8, "partly_crystallised": false, "density_g_cm3": 6.822, "optical_permittivity_zz": 3.888, "gap_ev": {"r2scan": 4.037, "hse06": 5.103, "dielectric_dependent_pbe0": 5.939, "dielectric_dependent_pbe0_with_vibrations": 5.631}, "cations": {"Ta": {"anions_around": 5.667, "median_bond_angstrom": 1.966}, "Y": {"anions_around": 6.333, "median_bond_angstrom": 2.331}}, "largest_force_left_ev_angstrom": 0.024, "structure_from_learned_potential": {"lattice_angstrom": [[11.573, 0.0, 0.0], [0.0, 11.573, 0.0], [0.0, 0.0, 11.573]], "sites_fractional": [["Ta", 0.7081, 0.198, 0.8643], ["O", 0.955, 0.6884, 0.0643], ["Ta", 0.0835, 0.7055, 0.444], ["O", 0.6465, 0.5968, 0.9096], ["Y", 0.4749, 0.2686, 0.6541], ["O", 0.5724, 0.3955, 0.5634], ["O", 0.3885, 0.795, 0.3333], ["Ta", 0.9891, 0.614, 0.2126], ["O", 0.8437, 0.7199, 0.251], ["O", 0.559, 0.1378, 0.506], ["O", 0.3327, 0.1626, 0.7624], ["Ta", 0.3922, 0.5778, 0.2595], ["O", 0.372, 0.0141, 0.4425], ["O", 0.6892, 0.0807, 0.1129], ["O", 0.0649, 0.3851, 0.8697], ["Ta", 0.6391, 0.35, 0.4294], ["Y", 0.1787, 0.0205, 0.6888], ["Ta", 0.841, 0.8024, 0.0834], ["Ta", 0.3745, 0.2142, 0.9075], ["Ta", 0.7163, 0.0905, 0.4999], ["O", 0.0214, 0.152, 0.7985], ["O", 0.4072, 0.499, 0.4058], ["O", 0.3058, 0.8797, 0.6449], ["O", 0.3662, 0.0769, 0.0124], ["O", 0.141, 0.9994, 0.8729], ["O", 0.6645, 0.4867, 0.1385], ["O", 0.9202, 0.1378, 0.0625], ["O", 0.8224, 0.3066, 0.7911], ["O", 0.3553, 0.2404, 0.5049], ["Ta", 0.1973, 0.3036, 0.5504], ["O", 0.4095, 0.466, 0.1519], ["O", 0.224, 0.5147, 0.9783], ["Ta", 0.4151, 0.1593, 0.3674], ["Ta", 0.4202, 0.7695, 0.7236], ["O", 0.3382, 0.666, 0.8137], ["O", 0.76, 0.2541, 0.4809], ["O", 0.5405, 0.6379, 0.2583], ["Ta", 0.6554, 0.7613, 0.5647], ["Ta", 0.3647, 0.8619, 0.4853], ["O", 0.1916, 0.7809, 0.9723], ["Ta", 0.1144, 0.3904, 0.0341], ["O", 0.5436, 0.8909, 0.0494], ["O", 0.6858, 0.6918, 0.4247], ["Ta", 0.5338, 0.0427, 0.0831], ["O", 0.1772, 0.9714, 0.2742], ["O", 0.0864, 0.7509, 0.2616], ["O", 0.2989, 0.4181, 0.6286], ["O", 0.0944, 0.5068, 0.1545], ["O", 0.201, 0.833, 0.4405], ["Ta", 0.132, 0.1196, 0.2165], ["O", 0.2871, 0.674, 0.1573], ["O", 0.6913, 0.7165, 0.1157], ["O", 0.5586, 0.6739, 0.6602], ["O", 0.9641, 0.8157, 0.4847], ["O", 0.4578, 0.6541, 0.0061], ["Ta", 0.2887, 0.5457, 0.5129], ["O", 0.6317, 0.1834, 0.7272], ["O", 0.8535, 0.062, 0.5943], ["O", 0.2739, 0.1806, 0.2914], ["Ta", 0.2582, 0.9387, 0.972], ["Ta", 0.9837, 0.0486, 0.9423], ["O", 0.4807, 0.0717, 0.2353], ["O", 0.8564, 0.9351, 0.1786], ["O", 0.9473, 0.9022, 0.9772], ["O", 0.0497, 0.3476, 0.6281], ["O", 0.985, 0.1202, 0.2825], ["O", 0.7145, 0.9196, 0.5206], ["O", 0.7482, 0.0677, 0.346], ["Ta", 0.242, 0.8206, 0.2546], ["O", 0.25, 0.2903, 0.9678], ["Ta", 0.7078, 0.617, 0.2631], ["Ta", 0.6093, 0.7435, 0.956], ["O", 0.9922, 0.5889, 0.3784], ["Ta", 0.2934, 0.6559, 0.9818], ["O", 0.7901, 0.2661, 0.2179], ["Ta", 0.7956, 0.3827, 0.111], ["O", 0.5253, 0.2826, 0.3322], ["O", 0.8165, 0.0819, 0.8754], ["O", 0.1239, 0.0481, 0.068], ["Ta", 0.9813, 0.3019, 0.7649], ["O", 0.5112, 0.855, 0.5633], ["O", 0.7, 0.4805, 0.3643], ["Y", 0.5402, 0.4696, 0.9961], ["O", 0.5532, 0.1495, 0.9464], ["O", 0.121, 0.2726, 0.1434], ["O", 0.1836, 0.4056, 0.4334], ["O", 0.3621, 0.6819, 0.5693], ["O", 0.7536, 0.8214, 0.9444], ["O", 0.9413, 0.3854, 0.0411], ["O", 0.2375, 0.6242, 0.367], ["Ta", 0.8323, 0.0949, 0.2041], ["O", 0.1386, 0.6191, 0.5665], ["O", 0.793, 0.776, 0.6612], ["Ta", 0.8889, 0.8979, 0.6032], ["O", 0.8547, 0.5126, 0.209], ["O", 0.3098, 0.8906, 0.1245], ["O", 0.1511, 0.1476, 0.5588], ["O", 0.0153, 0.919, 0.6932], ["O", 0.4666, 0.341, 0.8607], ["O", 0.5458, 0.8121, 0.8209], ["O", 0.352, 0.8954, 0.8533], ["O", 0.7, 0.3273, 0.9836]]}, "structure_after_r2scan": {"lattice_angstrom": [[11.499, 0.081, 0.335], [0.081, 11.59, -0.448], [0.335, -0.448, 11.541]], "sites_fractional": [["Ta", 0.7066, 0.1911, 0.8482], ["O", 0.9679, 0.681, 0.0609], ["Ta", 0.0826, 0.7116, 0.4499], ["O", 0.6521, 0.5718, 0.8973], ["Y", 0.4812, 0.2659, 0.6535], ["O", 0.5576, 0.4021, 0.5627], ["O", 0.3818, 0.7922, 0.336], ["Ta", 0.9841, 0.6238, 0.216], ["O", 0.8395, 0.7261, 0.2433], ["O", 0.555, 0.141, 0.498], ["O", 0.3421, 0.1471, 0.7577], ["Ta", 0.3861, 0.5852, 0.2626], ["O", 0.3713, 0.0146, 0.4497], ["O", 0.6877, 0.0798, 0.1104], ["O", 0.0747, 0.4011, 0.8798], ["Ta", 0.6335, 0.3601, 0.4241], ["Y", 0.1729, 0.0373, 0.6905], ["Ta", 0.8449, 0.7897, 0.0721], ["Ta", 0.3853, 0.1962, 0.9042], ["Ta", 0.7208, 0.1073, 0.5037], ["O", 0.0374, 0.1644, 0.8033], ["O", 0.4032, 0.5074, 0.4033], ["O", 0.2933, 0.8867, 0.6539], ["O", 0.3751, 0.0706, 0.0107], ["O", 0.1406, 0.9947, 0.8776], ["O", 0.6642, 0.4815, 0.1364], ["O", 0.919, 0.1106, 0.0418], ["O", 0.8248, 0.3024, 0.7977], ["O", 0.3562, 0.2485, 0.5161], ["Ta", 0.1946, 0.3108, 0.5494], ["O", 0.4078, 0.4665, 0.1525], ["O", 0.2394, 0.5061, 0.9828], ["Ta", 0.4201, 0.156, 0.3732], ["Ta", 0.4147, 0.7702, 0.7272], ["O", 0.3402, 0.6616, 0.8123], ["O", 0.7533, 0.2686, 0.4776], ["O", 0.5367, 0.642, 0.2548], ["Ta", 0.6521, 0.7716, 0.5638], ["Ta", 0.3607, 0.8662, 0.4948], ["O", 0.1948, 0.7792, 0.9762], ["Ta", 0.1231, 0.3845, 0.0402], ["O", 0.5557, 0.8809, 0.0436], ["O", 0.6855, 0.7106, 0.4136], ["Ta", 0.5373, 0.0337, 0.0765], ["O", 0.1747, 0.9819, 0.2922], ["O", 0.0877, 0.756, 0.2668], ["O", 0.2802, 0.4361, 0.6311], ["O", 0.0931, 0.508, 0.1571], ["O", 0.1969, 0.8413, 0.4508], ["Ta", 0.1384, 0.1299, 0.2265], ["O", 0.286, 0.6765, 0.1595], ["O", 0.6948, 0.7045, 0.1049], ["O", 0.557, 0.6721, 0.6398], ["O", 0.9704, 0.838, 0.5003], ["O", 0.462, 0.6454, 0.0012], ["Ta", 0.2783, 0.5507, 0.517], ["O", 0.6485, 0.1776, 0.7004], ["O", 0.866, 0.0792, 0.5778], ["O", 0.2755, 0.1853, 0.3107], ["Ta", 0.2543, 0.9343, 0.9809], ["Ta", 0.9687, 0.0208, 0.9037], ["O", 0.4774, 0.064, 0.2325], ["O", 0.8507, 0.9297, 0.1675], ["O", 0.9507, 0.8852, 0.9669], ["O", 0.0461, 0.3554, 0.6402], ["O", 0.9783, 0.1285, 0.2694], ["O", 0.7096, 0.9408, 0.5485], ["O", 0.7542, 0.0662, 0.3477], ["Ta", 0.2394, 0.8333, 0.2613], ["O", 0.2586, 0.2812, 0.9657], ["Ta", 0.7027, 0.6196, 0.2561], ["Ta", 0.6177, 0.7241, 0.9444], ["O", 0.9761, 0.6085, 0.3826], ["Ta", 0.2983, 0.6505, 0.9846], ["O", 0.782, 0.2648, 0.2195], ["Ta", 0.7962, 0.3721, 0.1114], ["O", 0.5239, 0.2807, 0.3319], ["O", 0.8067, 0.0671, 0.8488], ["O", 0.1527, 0.0465, 0.0859], ["Ta", 0.9872, 0.3114, 0.7805], ["O", 0.5038, 0.8625, 0.5745], ["O", 0.6884, 0.4915, 0.3615], ["Y", 0.5442, 0.4589, 0.9965], ["O", 0.5617, 0.1315, 0.9331], ["O", 0.1343, 0.2769, 0.1542], ["O", 0.18, 0.4074, 0.4352], ["O", 0.3534, 0.6888, 0.5725], ["O", 0.7659, 0.7922, 0.929], ["O", 0.9498, 0.3571, 0.047], ["O", 0.227, 0.622, 0.3716], ["Ta", 0.8323, 0.0917, 0.1954], ["O", 0.1254, 0.6319, 0.5731], ["O", 0.7875, 0.7842, 0.6548], ["Ta", 0.8748, 0.9182, 0.6126], ["O", 0.854, 0.5143, 0.2017], ["O", 0.3134, 0.8905, 0.1266], ["O", 0.1509, 0.155, 0.5616], ["O", 0.9809, 0.9484, 0.7294], ["O", 0.4825, 0.32, 0.8577], ["O", 0.5499, 0.7906, 0.8198], ["O", 0.3595, 0.8912, 0.855], ["O", 0.7012, 0.3105, 0.9869]]}, "run_times": ["r²SCAN and HSE06 on the channel's crystal in our DFT code (4 atoms): 11 s on 16 vCPUs (Intel Xeon).", "melt, quench and vibrations of the glass with PET-MAD, 6 runs (102 atoms): 2,096 to 2,597 s each on 4 vCPUs (AMD EPYC).", "r²SCAN relaxation of the glass in our DFT code, 6 runs (102 atoms): 348 to 755 s each on 16 vCPUs (AMD EPYC).", "levels of the glass in our DFT code, once with HSE06 and twice with dielectric-dependent PBE0, 6 runs (102 atoms): 241 to 563 s each on 16 vCPUs (AMD EPYC).", "melt and quench of the insulator on the channel with PET-MAD, 10 runs (279 atoms): 862 to 1,894 s each on 16 vCPUs (AMD EPYC, Intel Xeon).", "r²SCAN relaxation of the stack in our DFT code, 10 runs (369 atoms): 432 to 1,360 s each on 16 vCPUs (AMD EPYC, Intel Xeon)."]}